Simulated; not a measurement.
{"formula": "CdZnTe2", "space_group": "Cm", "property": "spin–orbit splittings at the band edges", "method": {"name": "r²SCAN with spin–orbit coupling", "program": "dft", "known_error": "In our tests on 11 semiconductors with no atom heavier than tellurium, r²SCAN's split-off energies were typically 5% under the measured ones (in Carrier and Wei, arXiv:cond-mat/0403409), while its gaps are usually too narrow, and its spin splittings have had only one test against measurement (Sakano et al., arXiv:1205.3005)."}, "notes": ["The bands, and so the gap, were made self-consistent with spin–orbit coupling, with no atom moved.", "The remaining notes are on the crystal's structure and ground state.", "The gap in r²SCAN+rVV10 is typically 20 to 30% too narrow, by our tests.", "With spin–orbit coupling a gap in r²SCAN+rVV10 is usually too narrow, so it needn't be nearer the real one than the gap without."], "structure": {"cell": {"a": 16.469, "b": 4.433, "c": 7.714, "beta": 117.39}, "sites": [["Cd", "2a", 0, 0, 0], ["Cd", "2a", 0.2414, 0, 0.9093], ["Zn", "2a", 0.4921, 0, 0.4873], ["Zn", "2a", 0.7496, 0, 0.4172], ["Te", "2a", 0.0501, 0, 0.6985], ["Te", "2a", 0.3097, 0, 0.3185], ["Te", "2a", 0.5676, 0, 0.248], ["Te", "2a", 0.8088, 0, 0.7966]], "relaxed_in": "r²SCAN+rVV10", "starting_structure": "a calculated one from the Alexandria database"}, "values": {"r²SCAN_gap_without_the_coupling_eV": 1.44, "r²SCAN_gap_with_the_coupling_eV": 1.2, "valence_top_at": "Γ", "conduction_bottom_at": "Γ", "valence_spin_splitting_meV": 0, "valence_spin_splitting_coefficient_α_eV_Å": 0.16, "conduction_spin_splitting_meV": 0, "conduction_spin_splitting_coefficient_α_eV_Å": 0.17}, "ground_state": {"method": "r²SCAN+rVV10", "program": "dft", "energy_above_hull_meV_per_atom": 19, "magnetic_order": "none"}, "notes_on_the_results": {"notes": ["Without the coupling, the valence edge at Γ has three levels within 153 meV. With it, the second pair of levels there lies 91 meV lower than the first, and the third 860 meV lower. The closest fit to one threefold level has a split-off energy of 806 meV. That doesn't count as a value, since without the coupling another level lies 721 meV lower, and the coupling here may be strong enough to mingle the two.", "Without the coupling, the conduction edge isn't a threefold level that lies clear of the other bands, so it gets no split-off energy.", "Spins at the valence edge: the band's two branches lie within 1 meV of each other. Near Γ they part by 2αk, with a linear coefficient α of 0.16 eV Å along [0 1 0], 0.07 along [0 0 1], and next to nothing at right angles to both. The spins keep mostly to one axis, roughly along [1 0 3]. Their component along it makes up 99% of their squared length, with each direction of k weighted by its splitting squared. By the same measure, Rashba's pattern makes up 57%. But the spin–orbit field that splits the branches keeps less to one axis than the spins do, since they follow it more fully along some axes than along others. The field's share, which is the largest α² over the sum of α² along α's three principal axes, is 86%, and counts as the overall share.", "Spins at the conduction edge: the band's two branches lie within 1 meV of each other. Near Γ they part by 2αk, with a linear coefficient α of 0.17 eV Å roughly across [2 0 3] and next to nothing along it. The spins circle round the point at right angles to k, in Rashba's pattern. Their component along any one axis makes up at most 55% of their squared length, with each direction of k weighted by its splitting squared. By the same measure, Rashba's pattern makes up 100%.", "The remaining notes are on the crystal's structure and ground state.", "Another structure of this formula, one from the Materials Project in space group I-42d, lies 15 meV per atom below the crystal."]}, "run_times": {"this_property": ["r²SCAN single point, 2 runs (8 atoms): 11 s (45 k-points) and 26 s (160 k-points) on 4 vCPUs (AMD EPYC).", "r²SCAN single point with band energies, 2 runs (8 atoms, 45 k-points): 12 s (bands at 5 k-points) and 32 s (bands at 92 k-points) on 4 vCPUs (AMD EPYC).", "r²SCAN+SOC single point with band energies (8 atoms, 45 k-points, with a search for the band edges over many further k-points): 39 s on 16 vCPUs (AMD EPYC).", "Together these used 16 vCPU-minutes."]}}